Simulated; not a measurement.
{"film": "Mo", "face": "Mo(110)", "precursor": "MoO2(acac)2", "co_reactants": ["SiH4"], "abbreviations": {"Hacac": "acetylacetone (enol), C5H8O2", "acac": "acetylacetonate, C5H7O2"}, "about": "A calculated cycle of thermal atomic layer deposition (ALD), in growth on one face of the film itself, so it says nothing of nucleation on another material. Its values are calculated, and use a measurement only where they say so. The precursor and the process may never have been tried, and volatility wasn't calculated. * marks an adsorbed species, (g) a gas and (s) a solid. Formulas show which atoms are joined, and no multiple bonds.", "caveat": "In rev-vdW-DF2's tests of this slab with Cl, CO and an adatom, a finer k-mesh than the energies' moved an energy of adsorption by up to 0.03 eV (1.5%), a wider cell (where the site was the same) by 0.02 eV (0.8%), and more held layers by 0.02 eV (0.9%), where the percentages are of those energies' mean size.", "series": ["Thermal ALD on Mo(110) with SiH4, in which the metal's precursor changes", "Thermal ALD on Mo(110) from MoO2(acac)2, in which the co-reactant changes", "Thermal ALD from MoO2(acac)2 and SiH4, in which the film or its face changes"], "conditions": "MoO2(acac)2 at 10 Pa for 2 s, then SiH4 at 100 Pa for 10 s, each followed by 5 s in vacuum.", "method": {"slab": "The slab was cut from the crystal at rev-vdW-DF2's lattice (a = 3.149 Å), and is 6.7 Å thick, with its lowest 50% of atoms held.", "dft": "Plane-wave PAW DFT in our DFT code. Each adsorbed fragment and each step was calculated alone on a slab about 11 to 14 Å wide. Learned potentials proposed poses and paths, and rev-vdW-DF2 gave the structures and the adsorbates' harmonic vibrations. r²SCAN+rVV10, optB88-vdW and RPBE are single points on those. optB88-vdW is close kin to rev-vdW-DF2, so their agreement shows little. RPBE has no dispersion, and can leave a molecule unbound on those structures, which acts as a false barrier to its landing, so its kinetics means little for bulky precursors.", "network": "The steps were listed by rule: the loss of each ligand, the scissions of small fragments, chosen transfers of H and of ligands, and the ways to volatile products. A step outside that list may be faster. A metal complex or silane that any of our cycles doses is taken only in the pose in which it lands, even where a step makes it on the face. Some have a form that is lower by 0.2 to about 2 eV, so such a step can be far too slow. A larger ligand breaks down only by the one or two routes that a rough search with the learned potential PET-MAD found easiest, and takes H in one order. That choice matters: for one Ru precursor, adding other cycles' carbon fragments cut the growth 7 to 600 times, and the precursor's own deposition thousands of times.", "rates": "Harmonic transition-state theory, on the adsorbates' own modes less a saddle's lowest, with those under 50 cm⁻¹ raised to that, and ideal gases with their full entropy. There's no tunnelling, and equivalent paths count once. Diffusion and a molecule's landing in its adsorbed state are assumed to have no barrier. An atom joins or leaves a solid, with no barrier, as a bare adatom. On a flat face a lone one usually lies well above the solid, so the last ligand may leave more easily at a real step or island. A metal atom can also do so with one of the face's O, as at a kink, and in a further run with one halogen. Either can give etching, which may or may not be real. Where DFT's layers of a compound film's own elements, or of Al or Zn, gather into islands, atoms also pass straight between those and the solids, which can speed etching as well as growth, though a step's values are a lone adatom's. Other atoms first have to leave theirs.", "simulation": "Our own mean-field rate equations, with 15 sites a nm² and nothing fitted to measurements, ran from the clean face for up to 100 cycles. Residues can go on building up for thousands, so even a growth that isn't marked as still changing may later fall, or stop. By-products never return, one with a metal, Si or B but no C or H leaves no faster than its vapour pressure in that functional allows (where it isn't also a reactant, and the calculated solids and 100 Pa of O2 can make it up; RPBE's is often many powers of ten above the others', and can give false etching), and the face keeps its structure. In a cycle, residues stay on top and block the face, and a solid that their chemical potentials favour is only noted. The precursor was also run by itself, on the steps that all its cycles on this face share, and once more with its metal's carbides, nitrides, oxides and phosphides free to grow and one atomic layer of the film within reach. Any carbon of its own can also become graphite, with no barrier, in a third such run, and in no other. In those three its own O, and its N except on a nitride, are crowded as its other fragments are. No other solid has a surface of its own, so the model can miss the growth of an oxide that ends a real window. The cycles ended sooner only where they repeated exactly, or were very slow to integrate. Any others are marked as still changing if their deposit varied by over 5% plus 0.005 atoms a nm² in the last 30, unless they swing. A swing's mean can depend on the time steps. Si or B that nothing takes up stays adsorbed, so its dose limits itself by assumption. Bare foreign adatoms that are under 1e-20 a site name no solid, unless the face also holds islands of them, or bare carbon chains.", "crowding": "A fragment's binding weakens as in DFT's layers of it, or of one with the same two or more atoms other than H, and steeply beyond the densest, which a small cell can make too sharp for a large ligand. Any other, and NH3, is raised by the layer's spreading pressure times its van der Waals footprint, and if it's volatile by at most its binding. Any attraction in DFT's layers is left out, unless single atoms gather into islands. A gas with a calculated vapour pressure counts as volatile above 1e-4 Pa, a sharp switch that can itself start or stop the growth. Only this cycle's own layers lend their curves, so another cycle on this face may crowd the same fragment differently. A molecule that may lie on top of the layer takes almost no room, so one that evaporates slowly can pile up past a layer. A metal complex's saddle is raised as its reactants are, and any other by the mean of its two sides. There are no hydrogen bonds between unlike species, so NH3 and H2O are hindered too much. In 5678 of our rev-vdW-DF2 calculations of a fragment or a saddle in a layer of another, made after this rule was chosen, the mean rise was 0.52 eV, and 0.80 eV by this rule, whose mean error was 0.50 eV (77% of the rises' mean size). 40% of those layers were of O, CO, Cl or F, and 75% on pure metals. A full layer can jam, since a step's products need their whole size in it, which can give a false lack of growth. Growth can be very sensitive to those sizes: making one residue 7% smaller cut one cycle's a hundredfold, and giving fragments that differ only in H their own sizes, in place of one, moved some onsets by over 200 K, in several functionals alike. The model also assumes that H crowds only H, that bare metal atoms crowd only each other, that a co-reactant's own O, N, halogen, Si, B, Al or Zn species crowd only each other (but for O beside a halide or oxide precursor), and that all the rest crowd each other. In DFT's layers those groups do crowd each other. The assumption stands in for a real layer's defects and for reactions on top of it, so the groups' amounts can add up to more than a real face holds. One further run has a single group. Where a layer was calculated in two cells, and its lone fragment binds more strongly in the wider one than in the narrower, that gain is left out, as is any smaller repulsion."}, "checks_against_measurements": ["This model missed our pass mark against published processes (70% of each outcome right, and temperatures within 50 K, better than guessing their median and 75% in order). So did an earlier version, whose cases guided its changes. It ran at its own doses, on flat faces, and is fitted to no case, but wasn't built blind to any. Growth counted, self-limited or not, at any temperature that the paper tried, unless one foreign solid stayed favoured. The figures are rev-vdW-DF2's. Its new cases are too few for a pass. Of 6 processes that grew the metal, it grew it in 3, but all of those are just old cases with one more dose. In 6 that grew an oxide or a nitride, it grew no metal, but nothing else either. For 7 precursors, its temperatures of decomposition were a mean 219 K from the published ones (42% of the absolute temperature; +162 K with its sign), or 120 K (23%; +40 K) if their carbon can become graphite, against 85 K for guessing their median. Many of the published ones are only upper bounds, and one is disputed. On the old cases, which are no test of the changes, it grew the metal in 19 of the 24 that did (RPBE in 4, and rev-vdW-DF2 in 2 if every adsorbate crowds every other), and wrongly in 3 of the 11 that didn't. It was off by 78 K (16%; +58 K) in 18 lowest reported temperatures of growth, against 47 K for guessing, and by 267 K (50%; +255 K) in 8 of decomposition, or 126 K (24%; +37 K) with graphite, against 86 K. Temperatures outside 50 to 650 °C count as those ends, and without graphite 9 of the 15 precursors didn't decompose below 650 °C. Most of the processes that grew the metal burn the ligands of Ru, Rh or Ir, and none confirms the model's growth from a chloride, or of a silicide or an aluminide.", "Every one was too far uphill in every method, so the methods' spread doesn't show this error. VASP repeated three of them in all but RPBE, and was a further 0.05 to 0.36 eV uphill (2% to 13% of the error). In rev-vdW-DF2, 93 differences between them of over 0.3 eV (5.1 on average) were 15% off, and 95% had the right sign. So rev-vdW-DF2 missed our pass mark (0.5 eV and 15%). For 3 that burn two precursors' ligands, the mean absolute error was 5.53 eV (8.9% of the mean size) in rev-vdW-DF2, 4.46 (7.1%) in r²SCAN+rVV10, 5.67 (9.1%) in optB88-vdW and 4.88 (7.8%) in RPBE. So rev-vdW-DF2 missed our pass mark (the same).", "Against 15 barriers of small molecules on Ru, Rh, Ir and NiAl, derived from measurements (three are those of functionals that match molecular beams, one of them RPBE), the mean absolute error was 0.41 eV (46% of the mean size) in rev-vdW-DF2, 0.50 (55%) in r²SCAN+rVV10, 0.35 (39%) in optB88-vdW and 0.16 (18%) in RPBE. On average rev-vdW-DF2 put the 7 from the gas 0.56 eV (77%) too low, the 5 splittings on the surface 0.29 eV (31%) too low and the 3 recombinations 0.28 eV (22%) too high. In rev-vdW-DF2, 29 differences between them of over 0.2 eV (0.87 on average) were 58% off, and 86% had the right sign. So rev-vdW-DF2 missed our pass mark (0.2 eV and 25%, with differences under 50% off and 85% right in sign). RPBE met it. Trends between faces are barely tested. No measured case had a halogen, a precursor or a large ligand, or was on Mo or a silicide.", "Against 9 binding energies of H, O and small molecules on Ru, Rh and Ir, derived from measurements, the mean absolute error was 0.33 eV (29% of the mean size) in rev-vdW-DF2, 0.49 (43%) in r²SCAN+rVV10, 0.33 (29%) in optB88-vdW and 0.29 (25%) in RPBE. In rev-vdW-DF2, all of them were too strong. RPBE's error is mostly that of NH₃ and two alkanes, which it binds too weakly or not at all. In rev-vdW-DF2, 7 differences between them of over 0.2 eV (0.61 on average) were 25% off, and 100% had the right sign. So rev-vdW-DF2 missed our pass mark (0.2 eV and 25%, with differences under 50% off and 85% right in sign). Trends between faces are barely tested. No measured case had a halogen, a precursor or a large ligand, or was on Mo or a compound."], "this_network": {"fragments": 111, "steps": {"with a saddle": 194, "with no saddle on their lowest proposed path": 2, "with an estimated top": 8}, "layers": 14}, "how_steps_are_given": "Each functional's list is the reaction energy and the barrier (electronic, in eV), and log10 of the rate constant per second at 200, 300 and 400 °C. All are for the bare face, and count from reactants that lie apart, so crowding changes them. A rate is the constant times each reactant's coverage, and a landing's is for one site at its dose's pressure. The bonds and the prefactor are rev-vdW-DF2's, and the prefactor goes with the electronic barrier at 300 °C. The lists of fastest steps rank only scissions, chosen transfers and desorption, and not additions or most other reverse steps, which may be faster.", "cycle": {"simulation": "rev-vdW-DF2's at 400 °C", "outcome": "no growth of Mo, with solid Si favoured", "route": "A closed route for one unit of film, which doesn't run at any useful rate. It's pieced together from the commonest steps in any of that simulation's cycles, with a preference for taking up a co-reactant and for ordinary by-products.", "net": {"reaction": "MoO2(acac)2(g) + 2 SiH4(g) → Mo(s) + 2 Hacac(g) + 2 SiO(g) + 3 H2(g)", "electronic energy, and free energy at 200, 300 and 400 °C with each gas at 1 bar, in eV": {"rev-vdW-DF2": [2.94, 0.15, -0.41, -0.97], "r²SCAN+rVV10": [3.78, 0.99, 0.43, -0.13], "optB88-vdW": [3.27, 0.48, -0.08, -0.64], "RPBE": [2.68, -0.11, -0.67, -1.23]}, "agreement": "The functionals disagree on the sign at 300 °C, where they differ by up to 1.10 eV, or 277% of its mean size.", "by_other_methods": {"about": "Enthalpy at 298 K, partly from measurement. The gases and the solid's free atoms are in each method, in Gaussians, with rev-vdW-DF2's vibrations. The atoms condense by their elements' measured enthalpies of sublimation (CRC Handbook, 2000), and a compound forms from its elements in rev-vdW-DF2. It has no spin–orbit coupling, whose lowering of a heavy atom would put deposition further downhill. No rate or simulation uses it. Against the tabulated enthalpies of 12 reductions of gaseous halides and oxides by H₂, the mean absolute error was 0.46 eV (20% of the mean size) in ωB97M-V, 0.55 (23%) in ωB97M(2) and 0.35 (15%) in CCSD(T). So ωB97M-V missed our pass mark (0.5 eV and 15%). On the 26 reactions by which the slabs' methods were checked, the mean absolute error was 0.72 eV (21% of the mean size) in ωB97M-V, 0.85 (25%) in ωB97M(2) and 0.32 (9.4%) in CCSD(T). On the 3 that burn ligands, the mean absolute error was 1.68 eV (2.7% of the mean size) in ωB97M-V, 1.68 (2.7%) in ωB97M(2) and 0.32 (2.1%) in CCSD(T) (on the 1 that gave a value). No scored case had Rh or Ir.", "enthalpy_at_25_°C_eV": {"CCSD(T)": 2.15, "ωB97M-V": 1.51, "ωB97M(2)": 2.47}}}, "doses": [{"dose": "MoO2(acac)2", "sum": "MoO2(acac)2(g) + 2 H* → Mo(s) + 2 Hacac(g) + 2 O*", "steps": [{"step": "MoO2(acac)2(g) → MoO2(acac)2*", "rev-vdW-DF2": [-6.0, 0.0, 3.7, 3.6, 3.6], "r²SCAN+rVV10": [-6.67, 0.0, 3.7, 3.6, 3.6], "optB88-vdW": [-5.95, 0.0, 3.7, 3.6, 3.6], "RPBE": [-2.74, 0.0, 3.7, 3.6, 3.6]}, {"step": "MoO2(acac)2* → MoO2(acac)* + acac*", "rev-vdW-DF2": [0.04, 12.0, 12.1, 12.2], "r²SCAN+rVV10": [-1.7, 0.09, 11.5, 11.7, 11.8], "optB88-vdW": [-1.32, 0.04, 12.1, 12.2, 12.3], "RPBE": [-0.49, 0.23, 10.1, 10.5, 10.8], "bonds_at_the_saddle": "Mo–O 2.63 Å", "log10_prefactor": 12.5}, {"step": "MoO2(acac)* → MoO(acac)* + O*", "rev-vdW-DF2": [-0.91, 0.22, 10.4, 10.9, 11.3], "r²SCAN+rVV10": [-0.95, 0.3, 9.6, 10.2, 10.7], "optB88-vdW": [-1.0, 0.12, 11.5, 11.8, 12.0], "RPBE": [-1.32, 0.0, 13.0, 13.1, 13.1], "bonds_at_the_saddle": "Mo–O 2.63 Å", "log10_prefactor": 12.9}, {"step": "MoO(acac)* → Mo(acac)* + O*", "rev-vdW-DF2": [0.27, 0.96, 3.1, 4.9, 6.1], "r²SCAN+rVV10": [0.31, 1.03, 2.5, 4.3, 5.7], "optB88-vdW": [0.24, 0.93, 3.5, 5.2, 6.4], "RPBE": [0.15, 0.88, 4.0, 5.6, 6.7], "bonds_at_the_saddle": "Mo–O 2.99 Å", "log10_prefactor": 13.4}, {"step": "Mo(acac)* + H* → Mo* + Hacac*", "note": "Its top isn't a converged saddle, but is held where a learned potential's was.", "rev-vdW-DF2": [1.07, -4.0, -1.2, 0.8], "r²SCAN+rVV10": [1.11, 1.5, -5.0, -2.0, 0.1], "optB88-vdW": [1.15, 1.39, -3.9, -1.1, 0.9], "RPBE": [1.2, 1.59, -6.0, -2.8, -0.6], "log10_prefactor": 11.2}, {"step": "acac* + H* → Hacac*", "rev-vdW-DF2": [1.23, 1.81, -5.9, -2.6, -0.2], "r²SCAN+rVV10": [1.29, 1.92, -7.0, -3.5, -1.0], "optB88-vdW": [1.36, 1.92, -7.0, -3.5, -1.0], "RPBE": [1.26, 1.76, -5.3, -2.1, 0.2], "bonds_at_the_saddle": "O–H 1.24 Å", "log10_prefactor": 13.4}, {"step": "Hacac* → Hacac(g)", "times": "2", "rev-vdW-DF2": [2.56, 2.56, -7.6, -2.8, 0.5], "r²SCAN+rVV10": [2.93, 2.93, -11.6, -6.1, -2.3], "optB88-vdW": [2.45, 2.45, -6.5, -1.9, 1.3], "RPBE": [0.62, 0.62, 13.0, 13.1, 13.1], "log10_prefactor": 19.7}, {"step": "Mo* → Mo(s)", "reaction_energy_eV": {"rev-vdW-DF2": -1.12, "r²SCAN+rVV10": -1.18, "optB88-vdW": -1.03, "RPBE": -0.99}}]}, {"dose": "SiH4", "sum": "2 SiH4(g) + 2 O* → 2 SiO(g) + 3 H2(g) + 2 H*", "steps": [{"step": "SiH4(g) → SiH4*", "times": "2", "rev-vdW-DF2": [-2.45, 0.0, 5.2, 5.1, 5.1], "r²SCAN+rVV10": [-2.78, 0.0, 5.2, 5.1, 5.1], "optB88-vdW": [-2.26, 0.0, 5.2, 5.1, 5.1], "RPBE": [-1.83, 0.0, 5.2, 5.1, 5.1]}, {"step": "SiH4* → SiH* + 3 H*, with no saddle by assumption", "times": "2", "note": "Many starts of SiH4* fell apart as they relaxed on the learned potential PET-MAD, so the simulation lets it split and rejoin with no saddle, beside any path that has one. DFT didn't test that.", "reaction_energy_eV": {"r²SCAN+rVV10": -1.28, "optB88-vdW": -1.14, "RPBE": -1.11}}, {"step": "SiH* → Si* + H*", "times": "2", "rev-vdW-DF2": [-0.37, 0.33, 10.1, 10.6, 11.0], "r²SCAN+rVV10": [-0.38, 0.41, 9.3, 9.9, 10.4], "optB88-vdW": [-0.34, 0.35, 9.8, 10.4, 10.8], "RPBE": [-0.27, 0.41, 9.2, 9.9, 10.4], "bonds_at_the_saddle": "Si–H 2.07 Å", "log10_prefactor": 13.5}, {"step": "Si* + O* → SiO*", "times": "2", "rev-vdW-DF2": [0.95, 1.02, 2.3, 4.2, 5.5], "r²SCAN+rVV10": [1.07, 1.18, 0.6, 2.8, 4.3], "optB88-vdW": [0.94, 1.03, 2.2, 4.1, 5.5], "RPBE": [0.95, 1.08, 1.7, 3.7, 5.1], "bonds_at_the_saddle": "O–Si 2.13 Å", "log10_prefactor": 13.2}, {"step": "SiO* → SiO(g)", "times": "2", "rev-vdW-DF2": [3.34, 3.34, -18.6, -12.5, -8.2], "r²SCAN+rVV10": [3.79, 3.79, -23.3, -16.4, -11.6], "optB88-vdW": [3.25, 3.25, -17.6, -11.7, -7.6], "RPBE": [2.7, 2.7, -11.7, -6.8, -3.4], "log10_prefactor": 16.9}, {"step": "2 H* → H2*, with no saddle by assumption", "times": "3", "note": "Many starts of H2* fell apart as they relaxed on the learned potential PET-MAD, so the simulation lets it split and rejoin with no saddle, beside any path that has one. DFT didn't test that.", "reaction_energy_eV": {"rev-vdW-DF2": 1.01, "r²SCAN+rVV10": 1.13, "optB88-vdW": 0.99, "RPBE": 0.95}}, {"step": "H2* → H2(g)", "times": "3", "rev-vdW-DF2": [0.4, 0.4, 10.5, 11.1, 11.6], "r²SCAN+rVV10": [0.49, 0.49, 9.5, 10.3, 10.9], "optB88-vdW": [0.35, 0.35, 11.0, 11.6, 11.9], "RPBE": [0.21, 0.21, 12.6, 12.8, 13.0], "log10_prefactor": 14.7}]}]}, "competing_reactions": {"fastest_steps_of_each_reactant_and_ligand": {"MoO2(acac)2*": [{"step": "MoO2(acac)2* → MoO2(acac)* + acac*", "values": "as above"}, {"step": "MoO2(acac)2* → MoO(acac)2* + O*", "rev-vdW-DF2": [10.6, 10.9, 11.2], "r²SCAN+rVV10": [-1.76, 0.24, 10.1, 10.5, 10.8], "optB88-vdW": [-1.47, 0.2, 10.5, 10.8, 11.1], "RPBE": [-0.64, 0.46, 7.7, 8.5, 9.1], "bonds_at_the_saddle": "Mo–O 2.32 Å", "log10_prefactor": 12.6}, {"step": "MoO2(acac)2* → MoO2(CH3C(O)CC(CH3)O)(acac)* + H*", "rev-vdW-DF2": [7.8, 8.7, 9.3], "r²SCAN+rVV10": [-1.36, 0.68, 6.9, 7.9, 8.6], "optB88-vdW": [-0.97, 0.68, 6.9, 7.9, 8.7], "RPBE": [0.07, 0.7, 6.6, 7.7, 8.5], "bonds_at_the_saddle": "C–H 1.57 Å", "log10_prefactor": 13.9}, {"step": "MoO2(acac)2* → MoO2(acac)2(g)", "rev-vdW-DF2": [6.0, 6.0, -42.7, -31.5, -23.7], "r²SCAN+rVV10": [6.67, 6.67, -49.8, -37.4, -28.7], "optB88-vdW": [5.95, 5.95, -42.2, -31.1, -23.3], "RPBE": [2.74, 2.74, -8.0, -2.9, 0.7], "log10_prefactor": 21.3}], "SiH4*": [{"step": "SiH4* → SiH3* + H*", "note": "Its lowest proposed path had no saddle. Any further barrier is the height of a pose on that path over the lowest one.", "rev-vdW-DF2": [-0.37, 0.0, 13.0, 13.1, 13.1], "r²SCAN+rVV10": [-0.39, 0.0, 13.0, 13.1, 13.1], "optB88-vdW": [-0.36, 0.0, 13.0, 13.1, 13.1], "RPBE": [-0.36, 0.0, 13.0, 13.1, 13.1], "log10_prefactor": 13.1}, {"step": "SiH4* → SiH* + 3 H*, with no saddle by assumption", "values": "as above"}, {"step": "SiH4* → SiH4(g)", "rev-vdW-DF2": [2.45, 2.45, -10.3, -5.7, -2.6], "r²SCAN+rVV10": [2.78, 2.78, -13.8, -8.7, -5.1], "optB88-vdW": [2.26, 2.26, -8.3, -4.1, -1.2], "RPBE": [1.83, 1.83, -3.6, -0.2, 2.1], "log10_prefactor": 15.8}], "acac*": [{"step": "acac* → CH3CCHC(CH3)O* + O*", "rev-vdW-DF2": [-1.75, 0.35, 10.2, 10.7, 11.1], "r²SCAN+rVV10": [-1.87, 0.32, 10.5, 11.0, 11.3], "optB88-vdW": [-1.69, 0.42, 9.4, 10.1, 10.6], "RPBE": [0.46, 9.0, 9.7, 10.2], "bonds_at_the_saddle": "C–O 1.85 Å", "log10_prefactor": 13.8}, {"step": "acac* → CH3C(O)CC(CH3)O* + H*", "rev-vdW-DF2": [-0.52, 0.48, 9.3, 10.0, 10.5], "r²SCAN+rVV10": [-0.54, 0.42, 10.0, 10.6, 11.0], "optB88-vdW": [-0.47, 0.6, 8.1, 9.0, 9.6], "RPBE": [-0.58, 0.58, 8.3, 9.2, 9.8], "bonds_at_the_saddle": "C–H 1.56 Å", "log10_prefactor": 14.3}, {"step": "acac* → CH3C(CH)O* + CH3CO*", "rev-vdW-DF2": [-0.4, 0.47, 8.3, 9.2, 9.8], "r²SCAN+rVV10": [-0.48, 0.45, 8.5, 9.3, 9.8], "optB88-vdW": [-0.31, 0.49, 8.1, 9.0, 9.6], "RPBE": [-0.47, 0.41, 8.9, 9.7, 10.2], "bonds_at_the_saddle": "C–C 1.96 Å", "log10_prefactor": 13.3}]}, "the_precursor_alone": {"about": "One dose and purge of the precursor on the clean face at 400 °C, in rev-vdW-DF2's simulation.", "gases_given_off_less_taken_up_per_nm2": {"H2(g)": 6.5, "MoO2(acac)2(g)": -0.93, "CO(g)": 0.32}, "left_on_each_nm2": {"O*": 5.2, "C2*": 4.1, "C*": 0.69}, "one_of_its_routes": "MoO2(acac)2(g) → Mo(s) + 7 H2(g) + 5 C2* + 6 O*", "steps": [{"step": "MoO2(acac)2(g) → MoO2(acac)2*", "values": "as above"}, {"step": "MoO2(acac)2* → MoO2(acac)* + acac*", "values": "as above"}, {"step": "MoO2(acac)* → MoO(acac)* + O*", "values": "as above"}, {"step": "MoO(acac)* → MoO* + acac*", "rev-vdW-DF2": [0.57, 0.98, 2.5, 4.3, 5.6], "r²SCAN+rVV10": [0.58, 1.04, 1.8, 3.7, 5.1], "optB88-vdW": [0.51, 0.91, 3.1, 4.8, 6.0], "RPBE": [0.62, 1.09, 1.2, 3.3, 4.7], "bonds_at_the_saddle": "Mo–O 2.86 Å", "log10_prefactor": 12.9}, {"step": "acac* → CH3C(O)CC(CH3)O* + H*", "times": "2", "values": "as above"}, {"step": "CH3C(O)CC(CH3)O* → CH3CCC(CH3)O* + O*", "times": "2", "rev-vdW-DF2": [-1.7, 0.3, 9.8, 10.3, 10.7], "r²SCAN+rVV10": [-1.89, 0.22, 10.7, 11.1, 11.3], "optB88-vdW": [0.32, 9.7, 10.2, 10.6], "RPBE": [-1.64, 0.47, 8.0, 8.9, 9.4], "bonds_at_the_saddle": "C–O 1.88 Å", "log10_prefactor": 13.0}, {"step": "CH3CCC(CH3)O* → CH3CCCCH3* + O*", "times": "2", "rev-vdW-DF2": [-1.42, 0.23, 10.9, 11.2, 11.5], "r²SCAN+rVV10": [-1.5, 0.27, 10.5, 11.0, 11.3], "optB88-vdW": [-1.4, 0.22, 11.0, 11.3, 11.6], "RPBE": [-1.36, 0.24, 10.8, 11.2, 11.5], "bonds_at_the_saddle": "C–O 1.80 Å", "log10_prefactor": 13.3}, {"step": "CH3CCCCH3* → CH3CCCCH2* + H*", "times": "2", "rev-vdW-DF2": [-0.1, 0.6, 7.8, 8.7, 9.3], "r²SCAN+rVV10": [-0.15, 0.62, 7.5, 8.5, 9.1], "optB88-vdW": [-0.08, 0.67, 7.0, 8.0, 8.8], "RPBE": [-0.01, 0.68, 6.9, 8.0, 8.7], "bonds_at_the_saddle": "C–H 1.60 Å", "log10_prefactor": 13.9}, {"step": "CH3CCCCH2* → CH3CCCCH* + H*", "times": "2", "rev-vdW-DF2": [-0.72, 0.41, 9.8, 10.4, 10.7], "r²SCAN+rVV10": [-0.86, 0.34, 10.6, 11.0, 11.2], "optB88-vdW": [-0.63, 0.53, 8.5, 9.3, 9.8], "RPBE": [-0.56, 0.56, 8.2, 9.0, 9.6], "bonds_at_the_saddle": "C–H 1.46 Å", "log10_prefactor": 13.9}, {"step": "CH3CCCCH* → CH2CCCCH* + H*", "times": "2", "rev-vdW-DF2": [0.05, 0.62, 7.6, 8.5, 9.2], "r²SCAN+rVV10": [0.02, 0.64, 7.3, 8.3, 9.0], "optB88-vdW": [0.07, 0.69, 6.9, 7.9, 8.7], "RPBE": [0.15, 0.73, 6.5, 7.6, 8.4], "bonds_at_the_saddle": "C–H 1.58 Å", "log10_prefactor": 14.0}, {"step": "CH2CCCCH* → CHCCCCH* + H*", "times": "2", "rev-vdW-DF2": [-0.5, 0.52, 8.6, 9.3, 9.8], "r²SCAN+rVV10": [-0.64, 0.45, 9.3, 9.9, 10.3], "optB88-vdW": [-0.39, 0.67, 7.0, 8.0, 8.7], "RPBE": [-0.34, 0.69, 6.8, 7.8, 8.5], "bonds_at_the_saddle": "C–H 1.46 Å", "log10_prefactor": 13.8}, {"step": "CHCCCCH* → CHCCC* + CH*", "times": "2", "rev-vdW-DF2": [-0.7, 0.53, 8.0, 9.0, 9.6], "r²SCAN+rVV10": [-0.81, 0.53, 8.1, 9.0, 9.7], "optB88-vdW": [-0.76, 0.51, 8.2, 9.1, 9.7], "RPBE": [-0.75, 0.52, 8.1, 9.0, 9.7], "bonds_at_the_saddle": "C–C 1.97 Å", "log10_prefactor": 13.6}, {"step": "CHCCC* → CHC* + C2*", "times": "2", "rev-vdW-DF2": [-0.93, 0.56, 7.3, 8.3, 9.0], "r²SCAN+rVV10": [-1.02, 0.61, 6.8, 7.9, 8.7], "optB88-vdW": [-0.99, 0.56, 7.4, 8.4, 9.1], "RPBE": [-0.98, 0.57, 7.2, 8.2, 9.0], "bonds_at_the_saddle": "C–C 1.91 Å", "log10_prefactor": 13.3}, {"step": "CHC* → C2* + H*", "times": "2", "rev-vdW-DF2": [-0.15, 1.0, 3.8, 5.5, 6.6], "r²SCAN+rVV10": [-0.21, 1.02, 3.6, 5.3, 6.5], "optB88-vdW": [-0.14, 1.05, 3.3, 5.1, 6.3], "RPBE": [-0.1, 1.05, 3.3, 5.0, 6.3], "bonds_at_the_saddle": "C–H 1.39 Å", "log10_prefactor": 14.3}, {"step": "MoO* → Mo(s) + O*, as at a kink, with no saddle by assumption", "reaction_energy_eV": {"rev-vdW-DF2": -1.58, "r²SCAN+rVV10": -1.63, "optB88-vdW": -1.51, "RPBE": -1.52}}, {"step": "CH* → C* + H*", "times": "2", "rev-vdW-DF2": [-0.01, 1.11, 2.3, 4.2, 5.5], "r²SCAN+rVV10": [-0.03, 1.18, 1.5, 3.5, 4.9], "optB88-vdW": [0.04, 1.17, 1.6, 3.6, 5.0], "RPBE": [0.16, 1.24, 0.9, 3.0, 4.5], "bonds_at_the_saddle": "C–H 1.53 Å", "log10_prefactor": 13.9}, {"step": "2 C* → C2*", "rev-vdW-DF2": [-0.13, 1.65, -4.3, -1.3, 0.9], "r²SCAN+rVV10": [-0.1, 1.72, -5.0, -1.9, 0.4], "optB88-vdW": [-0.21, -3.5, -0.6, 1.4], "RPBE": [-0.35, 1.39, -1.5, 1.1, 2.8], "bonds_at_the_saddle": "C–C 2.06 Å", "log10_prefactor": 13.2}, {"step": "2 H* → H2*, with no saddle by assumption", "times": "7", "values": "as above"}, {"step": "H2* → H2(g)", "times": "7", "values": "as above"}]}, "by_thermodynamics": {"about": "Each reactant's most favourable overall reaction by itself or with the film, whatever its rate, among the calculated solids and this network's gases, by rev-vdW-DF2's free energy at 300 °C.", "MoO2(acac)2": {"reaction": "22 Mo(s) + MoO2(acac)2(g) → 10 Mo2C(s) + 3 MoO2(s) + 7 H2(g)", "electronic energy, and free energy at 200, 300 and 400 °C with each gas at 1 bar, in eV": {"rev-vdW-DF2": [-9.83, -14.19, -14.71, -15.26], "r²SCAN+rVV10": [-9.15, -13.51, -14.02, -14.58], "optB88-vdW": [-9.86, -14.22, -14.74, -15.29], "RPBE": [-4.79, -9.15, -9.66, -10.22]}, "agreement": "The functionals agree on the sign at 300 °C, where they differ by up to 5.08 eV, or 38% of its mean size."}, "SiH4": {"reaction": "3 Mo(s) + SiH4(g) → Mo3Si(s) + 2 H2(g)", "electronic energy, and free energy at 200, 300 and 400 °C with each gas at 1 bar, in eV": {"rev-vdW-DF2": [-1.44, -1.94, -2.03, -2.13], "r²SCAN+rVV10": [-1.55, -2.05, -2.14, -2.23], "optB88-vdW": [-1.19, -1.69, -1.78, -1.88], "RPBE": [-1.24, -1.74, -1.83, -1.93]}, "agreement": "The functionals agree on the sign at 300 °C, where they differ by up to 0.36 eV, or 19% of its mean size."}}, "decomposition_in_the_gas": {"method": "Single points in Gaussian bases in our DFT code, on PBE0-D3(BJ) structures, for the single steps that a search with the learned potential OrbMol-v2 found likeliest. Saddles have transition-state theory's rates, and bonds that break without one a ceiling, from rejoining at every collision. The rates are for 10 Pa of the vapour in 100 Pa of N2, and are forward ones alone, so less is lost where the products rejoin. Surfaces, chains and routes of several steps aren't counted, and can be far faster. Against 5 measured rates of silanes' and aluminium alkyls' eliminations at high pressure, the rates were off by a mean factor of 18.1 in ωB97M-V, 19.8 in PBE0-D3(BJ) and 86.0 in r²SCAN-D4. As free-energy barriers, in ωB97M-V, 8 differences between them of over 0.2 eV (0.68 on average) were 29% off, and 100% had the right sign. So ωB97M-V missed our pass mark (tenfold, with differences under 50% off and 85% right in sign). No transition metal's rate was checked, nor the slowing at low pressure. These rates aren't in the simulation.", "MoO2(acac)2": {"fastest_at_400_°C": "MoO2(acac)2 → MoO2(CH3C(O)CHC(CH2)O) + Hacac", "log10 of the calculated channels' forward rate per second at 200, 300 and 400 °C": {"ωB97M-V": [-7.6, -4.1, -1.4], "PBE0-D3(BJ)": [-6.2, -2.9, -0.6], "r²SCAN-D4": [-5.9, -2.7, -0.4], "ωB97M(2)": [-8.1, -4.5, -2.0], "CCSD(T)": [-8.0, -4.4, -1.9]}}, "SiH4": {"fastest_at_400_°C": "SiH4 → SiH2 + H2", "doubts": ["This molecule is one of the check's. At 837 °C and high pressure, ωB97M-V's rate for single molecules is 7.4 times too slow."], "log10 of the calculated channels' forward rate per second at 200, 300 and 400 °C": {"ωB97M-V": [-13.9, -9.4, -6.3], "PBE0-D3(BJ)": [-14.8, -10.2, -6.9], "r²SCAN-D4": [-15.2, -10.5, -7.2], "ωB97M(2)": [-14.9, -10.2, -7.0], "CCSD(T)": [-14.4, -9.8, -6.7]}}}}, "simulated_growth": {"about": "Simulated every 25 °C. Growth is the metal's atoms a nm² in the last cycle, and counts from 0.15. It's unlimited, as in chemical vapour deposition, if it's over 30 or if a dose of the precursor by itself still deposits over a quarter as much after 200 to 1,900 s of it, on the shared steps, which lack any traps or routes that this cycle's add. That deposit may then still be changing, by tenfold or more. What one reactant deposits otherwise is named at about that share, and etching is a net loss of the metal. Such rates assume an endless supply of gas. Self-limited growth needn't be saturated, since the cycle may clear the residues that stop a reactant by itself. A window is where growth is self-limited, the metal's share of the deposit is within 9 at.% of the film's, the precursor doesn't go on depositing with its residues, and no foreign solid is named. One is named only if it's favoured at the end of every dose (in unlimited growth, of the precursor's), among the elements and the incomplete set of compounds, nearly all binary, that were calculated. The face also has to hold over one atom a nm² of each of its foreign elements, even if only in whole ligands, so a solid may be favoured within a window too. Of several, the one that gains most for each of its atoms is named, though another may be more stable. All four functionals put every checked deposition from a halide, a carbonyl or RuO4 too far uphill, by about half of its enthalpy's mean size, so a lack of growth, or etching, may be false even where they agree.", "doubt": "The precursor's carbon has no sink in the model's main runs, so any that stays shuts the face, and limits the growth by assumption. A lack of deposition by the precursor alone, or a window's upper end, is therefore no sign that it's stable. In the other limit, if its carbon can also become graphite with no barrier, which may be too easy, the precursor alone first goes on depositing at 625 °C in rev-vdW-DF2. Only bare C atoms and chains become graphite, so any other fragments can jam the face, and delay that by over 100 K.", "rev-vdW-DF2": {"outcomes": {"50 to 650 °C": "no growth of Mo, with solid Si favoured"}, "°C": [100, 150, 200, 250, 300, 350, 400], "Mo in a cycle": [0, 0, 0, 0, 0, 0, 0.0054], "Mo from the precursor alone, with no sink for its carbon": [0, 0, 0, 0, 0, 0, 0], "Mo from the precursor alone, if its residues can form solids, and its carbon graphite, with no barrier": [0, 0, 0.011, 0, 0, 0, 0], "still_changing_in_the_last_cycle": "450 °C", "C left in broken ligands by its first dose": [5.0, 6.1, 9.4, 9.3, 9.2, 9.0, 9.0], "at_400_°C_where_the_cycles_give_no_growth": {"left_on_each_nm2": {"Si*": 18, "C2*": 4.7, "O*": 4.1, "C*": 0.74}, "most_limiting_step": "The face is still slowly filling with C, of which the doses remove less than they bring."}}, "r²SCAN+rVV10": {"outcomes": {"50 to 650 °C": "no growth of Mo, with solid Si favoured"}, "°C": [100, 150, 200, 250, 300, 350, 400], "Mo in a cycle": [0, 0, 0, 0, 0, 0, 0], "Mo from the precursor alone, with no sink for its carbon": [0, 0, 0, 0, 0, 0, 0], "Mo from the precursor alone, if its residues can form solids, and its carbon graphite, with no barrier": [0, 0.014, 0.014, 0, 0, 0, 0], "still_changing_in_the_last_cycle": "500 °C", "C left in broken ligands by its first dose": [5.1, 5.8, 9.4, 9.3, 9.3, 9.1, 9.0], "at_400_°C_where_the_cycles_give_no_growth": {"left_on_each_nm2": {"Si*": 18, "O*": 5.2, "C2*": 4.4, "C*": 0.31}, "most_limiting_step": "The face is still slowly filling with C, of which the doses remove less than they bring."}}, "optB88-vdW": {"outcomes": {"50 to 650 °C": "no growth of Mo, with solid Si favoured"}, "°C": [100, 150, 200, 250, 300, 350, 400], "Mo in a cycle": [0, 0, 0, 0, 0, 0, 0.0051], "Mo from the precursor alone, with no sink for its carbon": [0, 0, 0, 0, 0, 0, 0], "Mo from the precursor alone, if its residues can form solids, and its carbon graphite, with no barrier": [0, 0.0066, 0, 0, 0, 0], "still_changing_in_the_last_cycle": "450 °C", "C left in broken ligands by its first dose": [5.7, 9.7, 9.6, 9.3, 9.1, 8.8, 8.9], "at_400_°C_where_the_cycles_give_no_growth": {"left_on_each_nm2": {"Si*": 18, "C2*": 4.5, "O*": 4.2, "C*": 0.91}, "most_limiting_step": "The face is still slowly filling with C, of which the doses remove less than they bring."}}, "RPBE": {"outcomes": {"50 to 650 °C": "no growth of Mo, with solid Si favoured"}, "°C": [100, 150, 200, 250, 300, 350, 400], "Mo in a cycle": [0, 0, 0, 0, 0, 0, 0], "Mo from the precursor alone, with no sink for its carbon": [0, 0, 0, 0, 0, 0, 0], "Mo from the precursor alone, if its residues can form solids, and its carbon graphite, with no barrier": [0, 0, 0, 0, 0, 0, 0], "C left in broken ligands by its first dose": [5.4, 7.1, 6.7, 5.6, 4.7, 4.5, 4.4], "at_400_°C_where_the_cycles_give_no_growth": {"left_on_each_nm2": {"Si*": 18, "O*": 2.8, "C2*": 2.2, "C*": 0.42}, "most_limiting_step": "C2* + O* → CCO*, in the dose and purge of SiH4. Its barrier on the bare face is 2.70 eV. Made ten times faster both ways, it raises the growth a few cycles later from 0.0002 to 0.00049, the most of 1 tried that pile up no residue. Over the last 20 of 200 more cycles the mean growth is 0.00056 with that haste, and 0.0002 without."}}, "rev-vdW-DF2, if every adsorbate crowds every other": {"50 °C": "no growth of Mo, with solid C favoured", "75 to 150 °C": "no growth of Mo, with solid SiO2 favoured", "175 to 200 °C": "no growth of Mo, with solid C favoured", "225 to 500 °C": "no growth of Mo, with solid SiO2 favoured", "525 to 650 °C": "no growth of Mo, with solid MoSi2 favoured"}}, "one_simulated_cycle": {"about": "Cycle 100 of rev-vdW-DF2's simulation at 400 °C, on each nm². Only the largest amounts are given.", "doses": [{"dose": "MoO2(acac)2", "gases_given_off_less_taken_up": {"H2(g)": 0.038, "CO(g)": 0.019, "MoO2(acac)2(g)": -0.0054}, "left_after_its_purge": {"Si*": 18, "C2*": 4.7, "O*": 4.1, "C*": 0.73}}, {"dose": "SiH4", "gases_given_off_less_taken_up": {"CO(g)": 0.024}, "left_after_its_purge": {"Si*": 18, "C2*": 4.7, "O*": 4.1, "C*": 0.74}}], "atoms_still_piling_up_in_each_cycle": {"C": 0.011}}, "simulated_window_up_to_400_°C": {"rev-vdW-DF2": "none", "r²SCAN+rVV10": "none", "optB88-vdW": "none", "RPBE": "none", "agreement": "No functional has one.", "rev-vdW-DF2, if every adsorbate crowds every other": "none"}}